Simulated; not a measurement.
{"material": "amorphous SiO₂/largely crystalline HfO₂ with an oxide layer of Pr, at 10.9×10¹⁴ cations/cm²", "family": "thinner and thicker dipole layers between amorphous silica and largely crystalline hafnia", "design": {"dopant": "Pr", "codopant": null, "share": 50, "cations": 12}, "added_cations_1e14_per_cm2": {"Pr": 10.88}, "method": "Learned potentials made this structure. NEP89 quenched the two films, and PET-MAD relaxed them, and then, with every mass set to 25 u, melted the middle of the stack at 5000 K, held it at 3200 K for 4.5 ps, cooled it to 1400 K in 9 ps and then to 100 K, and relaxed it. r²SCAN in our DFT code at 500 eV (PAW, Γ point, dipole correction) then relaxed it for up to 12 steps, towards 0.12 eV/Å. Atoms tagged 0 stayed where the potentials put them, and those tagged 2 moved as one body. The undoped stacks' and crystalline oxides' values were calculated beforehand in our DFT code, with the same PAW files. A threshold shift is the vacuum step of a blank, which is the same stack with a layer of HfO₂, less this stack's. The learned potential is poor for open 4f shells, so it melted La in place of Pr, and only the DFT relaxation tells the two apart. There Pr is trivalent, with its 4f electrons held in the core, so their levels are left out of the gap. The blank's layer has as many cations as this one. What HSE06 adds to the blank is taken from a blank with eight. No cell was tested for whether bonds still join the silica to the hafnia.", "check_against_measurements": "At this dose the method failed its check. With La, Al and Y, mean shifts from the blank were 0.37 V off, where predicting no shift gives 0.29, though the three came out in the measured order. From the stack with no layer, which wasn't the check's zero, they were 0.20 V off. The measured values were interpolated or scaled from other doses, and the other elements and quantities are unchecked at this one. No measured shift was compared for Pr.", "limits": "There is no silicon channel, gate metal or fixed charge, and the layer was put at the interface by hand. The potentials have no explicit long-range electrostatics. PET-MAD's energies favour large dipoles more than r²SCAN's do, so it probably exaggerates differences between layers. The slab's free faces can set its gap. The melt's height is fixed by an assumed volume for each oxide, which the added thickness mostly repeats.", "note": "This is one small glass. Its step scatters from glass to glass by 0.6 to 1.2 V, depending on the layer, so only the mean of many is a prediction. A state's shares are as our DFT code divides it among the atoms, and another division would give other shares.", "caution": "Some of these results are doubtful; see the notes after them.", "zero_of_the_shifts": "The blank only adds HfO₂ to HfO₂, which should shift nothing, yet its vacuum step lies 0.41 ± 0.05 V from that of the stack with no layer, for an unknown cause. So the zero of these shifts is unsure by about that much, and those from the blank were mostly more negative than the measured ones.", "threshold_shift_of_all_cells_V": {"mean": -0.858, "standard_error": 0.08, "cells": 127, "mean_from_the_stack_with_no_layer": -0.445}, "r2SCAN": {"vacuum_step_hafnia_less_silica_eV": 0.469, "slab_gap_eV": 3.395, "highest_filled_state_shares": {"O": 0.95, "Si": 0.0, "Hf": 0.05, "Pr": 0.0}, "lowest_empty_state_shares": {"O": 0.56, "Si": 0.12, "Hf": 0.01, "Pr": 0.31}, "threshold_shift_V": -3.016, "largest_force_left_eV_per_angstrom": 0.354, "dopants": {"Pr": {"effective_coordination_number": 5.47, "oxygen_bond_angstrom": 2.398, "share_of_its_oxygens_on_Si": 0.33, "share_of_its_oxygens_on_Hf": 0.62}}, "Si_O_Si_bridges": 41, "oxygens_on_one_Si": 14, "O_O_bonds": 0}, "structure_from_the_learned_potentials": {"cell_angstrom": [10.5, 10.5, 31.0], "elements": "O O Si O O O O Si Si O O Si O O O Si O O Si Si Si O O Si O O O Si O O Si Si O O O O O Si Si O O O Si Si O O Si O O Si O O O O O O O O O Si O Si Si O O O O Si Si O O Si Hf O O O Hf Hf O O O Hf O Hf O Hf Hf O O Hf Hf O O O O Hf O O O O Hf Hf O Hf Hf O O O O O O O O O Hf Hf Hf Hf O O O O O Hf O O Hf O O O O Hf O O O Hf Hf O O O Hf O O O O O O Pr Pr O O O O Pr O Pr Pr Pr Pr O O Pr O O O O Pr Pr O O O Pr Pr O", "tags": "100010111010110001101101111100110011101101010001000101011110010100001000112212121111212222222122211212122112112211121222122111111112122211221221111111111111111111111111111111", "positions_angstrom": [[9.524, 2.54, 10.606], [0.514, 7.755, 8.05], [7.578, 5.099, 6.088], [5.448, 2.96, 7.442], [10.415, 0.098, 11.199], [6.96, 9.418, 5.871], [2.929, 8.107, 11.257], [8.655, 3.289, 11.763], [2.517, 0.622, 9.379], [1.35, 4.02, 5.504], [3.904, 9.869, 12.958], [0.034, 3.964, 6.488], [1.243, 1.637, 9.523], [2.746, 5.501, 12.097], [3.249, 5.728, 5.734], [6.077, 6.374, 8.342], [7.47, 6.648, 5.514], [9.787, 6.101, 9.702], [10.202, 1.181, 10.067], [3.808, 7.034, 6.498], [5.704, 3.07, 10.961], [7.189, 3.735, 11.145], [5.039, 7.69, 5.669], [7.312, 9.594, 12.208], [0.544, 6.965, 11.809], [7.518, 10.047, 10.649], [5.994, 1.603, 10.388], [6.676, 6.757, 11.519], [6.71, 7.757, 7.775], [0.316, 5.029, 7.68], [6.256, 0.142, 9.793], [3.794, 9.532, 11.413], [4.504, 6.445, 7.872], [2.979, 3.756, 7.575], [8.514, 2.408, 13.078], [2.772, 0.269, 10.942], [9.634, 4.626, 11.974], [4.164, 3.02, 8.399], [9.697, 6.115, 11.311], [0.169, 4.434, 17.573], [4.05, 3.232, 5.251], [1.88, 6.153, 9.667], [5.555, 2.891, 5.836], [1.264, 7.265, 15.72], [9.461, 0.794, 8.682], [3.743, 1.508, 8.808], [9.966, 0.881, 7.153], [4.972, 9.687, 10.254], [0.534, 10.145, 6.84], [2.902, 4.169, 5.984], [2.411, 9.718, 8.579], [6.251, 6.451, 9.964], [6.595, 4.036, 5.324], [4.757, 2.97, 12.264], [0.008, 2.388, 6.876], [8.667, 9.382, 13.128], [5.966, 5.783, 12.538], [5.755, 7.145, 15.419], [6.368, 8.263, 12.134], [0.559, 6.25, 8.691], [9.084, 4.483, 5.922], [9.763, 5.328, 16.579], [1.488, 8.949, 7.494], [4.633, 3.734, 9.817], [8.576, 0.774, 6.342], [6.12, 1.372, 5.661], [6.996, 5.216, 7.624], [7.029, 0.372, 6.597], [2.109, 6.687, 11.22], [2.605, 8.134, 6.608], [6.599, 0.377, 8.222], [6.583, 7.89, 6.151], [4.424, 3.89, 18.222], [2.866, 9.077, 22.149], [6.479, 5.578, 25.741], [1.56, 0.33, 23.935], [6.768, 2.115, 20.368], [2.671, 9.077, 24.216], [5.563, 3.959, 20.138], [9.336, 3.829, 23.736], [3.084, 7.719, 19.895], [4.062, 3.688, 21.586], [6.179, 5.018, 17.538], [9.465, 3.665, 21.552], [4.036, 2.08, 25.705], [1.569, 9.033, 20.584], [0.084, 0.327, 25.322], [4.09, 0.331, 23.741], [9.285, 2.08, 25.696], [2.674, 2.08, 24.225], [7.92, 5.578, 24.213], [9.283, 5.583, 25.692], [6.48, 9.073, 25.741], [2.872, 2.104, 22.048], [1.227, 2.078, 25.749], [5.335, 0.325, 25.326], [4.087, 3.827, 23.741], [8.053, 9.093, 22.079], [2.76, 0.177, 20.089], [6.806, 3.826, 23.934], [4.186, 7.417, 21.575], [5.334, 7.325, 25.319], [3.081, 3.716, 19.778], [5.334, 3.826, 25.326], [7.922, 2.077, 24.218], [8.563, 5.602, 21.916], [0.49, 7.259, 20.421], [1.557, 3.828, 23.935], [3.295, 5.578, 21.998], [6.108, 8.604, 18.4], [9.334, 7.327, 23.729], [6.807, 0.327, 23.931], [1.423, 7.716, 17.299], [7.085, 1.668, 15.535], [8.377, 0.753, 14.317], [0.082, 3.828, 25.324], [6.718, 9.032, 20.315], [2.67, 5.58, 24.219], [1.226, 5.581, 25.743], [9.338, 0.332, 23.734], [6.176, 2.5, 17.979], [4.085, 7.326, 23.735], [6.479, 2.074, 25.745], [4.176, 0.392, 21.536], [8.054, 1.997, 22.055], [0.035, 1.867, 21.445], [9.401, 0.252, 21.494], [5.384, 2.083, 21.841], [3.071, 2.775, 17.229], [5.87, 6.981, 20.663], [5.514, 0.457, 19.887], [0.082, 7.328, 25.316], [0.13, 9.18, 22.037], [1.553, 7.328, 23.924], [4.037, 9.076, 25.691], [7.92, 9.077, 24.211], [6.856, 3.575, 16.314], [8.349, 7.788, 19.925], [6.804, 7.327, 23.924], [1.228, 9.075, 25.741], [9.406, 7.499, 21.61], [9.286, 9.079, 25.686], [4.035, 5.581, 25.696], [0.565, 1.157, 17.371], [0.489, 4.257, 20.533], [6.641, 0.243, 13.146], [5.314, 9.192, 21.759], [1.627, 5.717, 19.176], [7.353, 5.693, 19.413], [8.317, 6.816, 11.724], [0.395, 5.863, 15.468], [8.219, 9.766, 15.946], [2.463, 2.384, 13.8], [1.22, 2.686, 15.921], [0.328, 8.443, 15.073], [4.438, 5.647, 14.175], [7.861, 7.622, 15.149], [1.388, 1.996, 19.557], [2.486, 3.16, 11.822], [8.945, 6.643, 17.084], [8.667, 4.382, 15.807], [4.202, 7.811, 17.192], [10.365, 0.781, 14.518], [4.607, 10.246, 16.11], [2.751, 7.118, 15.114], [5.271, 3.716, 15.196], [6.316, 0.211, 17.419], [0.736, 9.714, 13.122], [3.595, 5.635, 17.781], [7.977, 0.321, 19.964], [0.131, 10.202, 19.688], [10.223, 9.614, 17.385], [4.68, 1.213, 14.322], [8.257, 3.515, 19.945]]}, "structure_after_r2SCAN": {"cell_angstrom": [10.5, 10.5, 31.0], "elements": "O O Si O O O O Si Si O O Si O O O Si O O Si Si Si O O Si O O O Si O O Si Si O O O O O Si Si O O O Si Si O O Si O O Si O O O O O O O O O Si O Si Si O O O O Si Si O O Si Hf O O O Hf Hf O O O Hf O Hf O Hf Hf O O Hf Hf O O O O Hf O O O O Hf Hf O Hf Hf O O O O O O O O O Hf Hf Hf Hf O O O O O Hf O O Hf O O O O Hf O O O Hf Hf O O O Hf O O O O O O Pr Pr O O O O Pr O Pr Pr Pr Pr O O Pr O O O O Pr Pr O O O Pr Pr O", "tags": "100010111010110001101101111100110011101101010001000101011110010100001000112212121111212222222122211212122112112211121222122111111112122211221221111111111111111111111111111111", "positions_angstrom": [[9.565, 2.703, 10.418], [0.514, 7.755, 8.05], [7.578, 5.099, 6.088], [5.448, 2.96, 7.442], [10.384, 0.28, 11.244], [6.96, 9.418, 5.871], [2.975, 8.078, 11.189], [8.67, 3.383, 11.602], [2.51, 0.623, 9.362], [1.35, 4.02, 5.504], [3.807, 9.92, 12.919], [0.034, 3.964, 6.488], [1.266, 1.678, 9.48], [2.735, 5.497, 12.078], [3.249, 5.728, 5.734], [6.077, 6.374, 8.342], [7.47, 6.648, 5.514], [9.757, 6.147, 9.656], [10.205, 1.275, 10.043], [3.808, 7.034, 6.498], [5.737, 3.094, 10.909], [7.194, 3.808, 10.993], [5.039, 7.69, 5.669], [7.173, 9.556, 12.122], [0.543, 6.996, 11.741], [7.489, 9.971, 10.566], [6.036, 1.64, 10.319], [6.638, 6.74, 11.498], [6.71, 7.757, 7.775], [0.316, 5.029, 7.68], [6.249, 0.151, 9.778], [3.803, 9.513, 11.388], [4.504, 6.445, 7.872], [2.979, 3.756, 7.575], [8.528, 2.442, 12.857], [2.729, 0.228, 10.906], [9.602, 4.712, 11.913], [4.164, 3.02, 8.399], [9.672, 6.207, 11.27], [0.567, 4.668, 17.053], [4.05, 3.232, 5.251], [1.877, 6.116, 9.659], [5.555, 2.891, 5.836], [1.323, 7.557, 15.32], [9.461, 0.794, 8.682], [3.743, 1.508, 8.808], [9.966, 0.881, 7.153], [4.932, 9.74, 10.203], [0.534, 10.145, 6.84], [2.902, 4.169, 5.984], [2.411, 9.718, 8.579], [6.222, 6.418, 9.943], [6.595, 4.036, 5.324], [4.754, 2.975, 12.179], [0.008, 2.388, 6.876], [8.49, 9.317, 13.052], [5.992, 5.721, 12.502], [5.716, 7.464, 15.086], [6.206, 8.238, 12.026], [0.559, 6.25, 8.691], [9.084, 4.483, 5.922], [9.988, 5.446, 16.136], [1.488, 8.949, 7.494], [4.607, 3.751, 9.796], [8.576, 0.774, 6.342], [6.12, 1.372, 5.661], [6.996, 5.216, 7.624], [7.029, 0.372, 6.597], [2.091, 6.7, 11.214], [2.605, 8.134, 6.608], [6.599, 0.377, 8.222], [6.583, 7.89, 6.151], [4.569, 4.013, 17.321], [3.042, 9.233, 21.486], [6.631, 5.76, 25.067], [1.712, 0.512, 23.261], [6.938, 2.355, 19.729], [2.823, 9.259, 23.543], [5.796, 4.206, 19.562], [9.488, 4.011, 23.062], [3.337, 7.879, 19.206], [4.252, 3.874, 20.883], [6.457, 5.155, 16.912], [9.663, 3.852, 20.901], [4.188, 2.262, 25.031], [1.75, 9.182, 19.95], [0.236, 0.509, 24.648], [4.242, 0.513, 23.067], [9.437, 2.262, 25.022], [2.826, 2.262, 23.552], [8.073, 5.76, 23.539], [9.436, 5.765, 25.018], [6.632, 9.255, 25.067], [3.033, 2.291, 21.329], [1.38, 2.26, 25.075], [5.487, 0.507, 24.652], [4.239, 4.009, 23.068], [8.241, 9.279, 21.426], [2.988, 0.296, 19.423], [6.958, 4.008, 23.26], [4.385, 7.595, 20.948], [5.486, 7.507, 24.645], [3.34, 3.84, 18.972], [5.486, 4.008, 24.653], [8.074, 2.259, 23.545], [8.744, 5.778, 21.229], [0.733, 7.387, 19.84], [1.709, 4.01, 23.262], [3.443, 5.754, 21.258], [6.243, 8.692, 17.882], [9.486, 7.509, 23.056], [6.959, 0.509, 23.258], [1.488, 7.895, 16.929], [7.066, 1.73, 15.126], [8.374, 0.736, 14.009], [0.234, 4.01, 24.65], [6.911, 9.187, 19.75], [2.823, 5.762, 23.545], [1.378, 5.763, 25.069], [9.49, 0.514, 23.06], [6.412, 2.651, 17.518], [4.237, 7.508, 23.061], [6.631, 2.256, 25.071], [4.358, 0.566, 20.892], [8.215, 2.19, 21.378], [0.191, 2.047, 20.882], [9.576, 0.424, 20.835], [5.541, 2.277, 21.19], [3.296, 2.831, 16.273], [6.105, 7.162, 20.154], [5.739, 0.606, 19.322], [0.234, 7.51, 24.642], [0.318, 9.346, 21.408], [1.705, 7.51, 23.25], [4.189, 9.258, 25.017], [8.073, 9.259, 23.537], [7.169, 3.636, 15.883], [8.58, 7.987, 19.279], [6.957, 7.509, 23.25], [1.38, 9.257, 25.067], [9.613, 7.668, 20.951], [9.438, 9.261, 25.013], [4.187, 5.763, 25.023], [0.65, 1.471, 17.023], [0.74, 4.41, 19.95], [6.512, 0.3, 12.922], [5.485, 9.369, 21.167], [1.948, 5.868, 18.645], [7.511, 5.876, 18.85], [8.276, 6.89, 11.665], [0.424, 6.19, 14.974], [8.256, 9.913, 15.734], [2.275, 2.09, 13.377], [1.087, 2.852, 15.428], [0.438, 8.814, 14.77], [4.431, 5.838, 14.189], [7.875, 7.773, 14.972], [1.601, 2.169, 19.083], [2.556, 3.228, 11.534], [8.999, 6.583, 16.722], [9.092, 4.257, 15.42], [4.178, 8.196, 16.796], [10.312, 0.977, 14.44], [4.567, 10.385, 15.917], [2.782, 7.469, 14.666], [5.409, 3.804, 14.994], [6.458, 0.341, 17.033], [1.215, 10.263, 13.077], [3.755, 5.736, 16.84], [8.186, 0.478, 19.235], [0.334, 10.401, 19.155], [10.303, 9.906, 16.947], [4.617, 1.453, 14.252], [8.484, 3.71, 19.263]]}, "notes_on_the_results": {"known_limit": "Where our DFT code holds a lanthanide's 4f shell in the core, it uses pslibrary's PAW files with an added f projector. That projector was set by agreement with VASP, so a repeat in VASP isn't wholly independent. "}, "run_times": ["melt and quench of 2 cells with the learned potential PET-MAD, 64 runs (174 atoms): 2,315 to 6,805 s each on 4 vCPUs (AMD EPYC, Intel Xeon).", "r²SCAN relaxation in our DFT code, 128 runs (174 atoms): 188 to 1,014 s each on 16 vCPUs (AMD EPYC, Intel Xeon).", "HSE06 single point in our DFT code, 4 runs (174 atoms): 614 to 946 s each on 16 vCPUs (AMD EPYC, Intel Xeon)."]}